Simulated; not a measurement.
{"formula": "Li2ScPuO6", "space_group": "R3", "property": "Bader charges", "method": {"name": "r²SCAN+U (U = 1 eV on Pu), with Bader's analysis of the density", "program": "our DFT code", "known_error": "In our tests on over 100 crystals, our DFT code's and VASP's mean charges of an element differed by 0.01 e in the median, and by about 0.3 e at most, in perchlorates, where our DFT code's match a calculation with all the electrons."}, "notes": ["A Bader charge is not an oxidation state: in a salt it's usually smaller, and in an alloy it also counts how the atoms share the space.", "Our own script averages the atoms' charges, and gives any maximum of the density on a bond between two like atoms of a non-metal or metalloid to those atoms.", "The values leave out spin–orbit coupling.", "The remaining notes are on the crystal's structure and ground state.", "With spin–orbit coupling a gap in r²SCAN+U is usually too narrow, so it needn't be nearer the real one than the gap without.", "r²SCAN+U can choose the wrong magnetic order, or give one to a crystal that really has none."], "caution": "The crystal's structure or ground state is in some doubt; see the notes after the results.", "structure": {"cell": {"a": 5.24, "c": 14.163}, "sites": [["Li", "3a", 0, 0, 0], ["Li", "3a", 0, 0, 0.4874], ["Sc", "3a", 0, 0, 0.21], ["Pu", "3a", 0, 0, 0.7059], ["O", "9b", 0.0333, 0.3362, 0.7823], ["O", "9b", 0.0379, 0.6828, 0.2873]], "relaxed_in": "r²SCAN+U (U = 1 eV on Pu)", "starting_structure": "a calculated one from the Alexandria database"}, "values": {"mean_charges_e": {"Li": 0.91, "Sc": 2.14, "Pu": 2.79, "O": -1.12}, "mean_basin_volumes_Å3": {"Li": 3.1, "Sc": 8.4, "Pu": 12.8, "O": 14.1}}, "ground_state": {"method": "r²SCAN+U", "program": "our DFT code", "energy_above_hull_meV_per_atom": 68, "magnetic_order": "antiferromagnetic", "kind_of_order_is_decided_in_this_method": false}, "notes_on_the_results": {"notes": ["The remaining notes are on the crystal's structure and ground state.", "The ground state's moments on plutonium are the spins alone, without the orbital moments that spin–orbit coupling brings. The real moments on plutonium, and their order, may be quite different, or they may vanish.", "The magnetic order is undecided, since the lowest states are too close to rank with confidence.", "The gap depends on the order: in r²SCAN+U and on the same k-points, another state, with a net moment of 1.0 μB per formula unit, has a gap that is 0.07 eV narrower."]}, "run_times": {"this_property": ["Our DFT code, r²SCAN+U single point with Bader charges (20 atoms, 196 k-points, spin-polarised): 34 s on 16 vCPUs (Intel Xeon)."]}}